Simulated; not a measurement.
{"formula": "LaIrZn2", "space_group": "R3m", "property": "plasma frequency and Fermi velocity", "method": {"name": "r²SCAN", "program": "The DFT code and BoltzTraP2 26.3.1", "known_error": "In our tests on 28 metals, its plasma frequencies missed the measured ones by 13% in the median and were mostly too high, most of all in the magnets Fe and FeSn, at 1.7 and 2.6 times the measured."}, "notes": ["BoltzTraP2 interpolated the bands from 264 irreducible k-points. The sums over the Fermi surface are at 300 K, without spin–orbit coupling. The plasma frequency is Drude's, unscreened. All electrons are taken to have one mean free path λ, which isn't calculated. Correlations that make electrons heavier are left out."], "caution": "The crystal's structure or ground state is in some doubt; see the notes after the results.", "values": {"plasma_frequency_eV": 4.34, "rms_fermi_velocity_1e5_m_per_s": 4.93, "resistivity_times_mean_free_path_1e-16_ohm_m2": 13.9, "lowest_plasma_frequency_eV": 3.44, "highest_plasma_frequency_eV": 4.72, "resistivity_times_mean_free_path_along_best_axis_1e-16_ohm_m2": 11.9, "resistivity_times_mean_free_path_along_worst_axis_1e-16_ohm_m2": 20.7}, "structure": {"cell": {"a": 4.367, "c": 15.096}, "sites": [["La", "3a", 0, 0, 0], ["Ir", "3a", 0, 0, 0.199], ["Zn", "3a", 0, 0, 0.5241], ["Zn", "3a", 0, 0, 0.8021]], "relaxed_in": "r²SCAN", "starting_structure": "a calculated one from the Alexandria database"}, "ground_state": {"method": "r²SCAN", "program": "dft", "energy_above_hull_meV_per_atom": 76, "magnetic_order": "none"}, "notes_on_the_results": {"notes": ["The plasma frequency is 4.72 eV in the ab plane and 3.44 along c, with a root mean square of 4.34. On their own k-mesh, these sums have 0.62 states per eV and atom at the Fermi level.", "The resistivity times λ is 11.9 × 10⁻¹⁶ Ω m² in the ab plane and 20.7 along c, with a harmonic mean of 13.9.", "The remaining notes are on the crystal's structure and ground state.", "The crystal lies 76 meV per atom above another structure of this formula, one from Alexandria in space group Pnma."]}, "run_times": {"this_property": ["r²SCAN single point with band energies, 3 runs (4 atoms, 675 k-points): from 17 s (bands at 101 k-points) to 55 s (bands at 320 k-points) on 4 vCPUs (Intel Xeon), summing to 97 s.", "BoltzTraP2, band interpolation and Boltzmann transport, 2 runs (4 atoms, 2 bands): 9 s (101 irreducible k-points) and 10 s (264 irreducible k-points) on 4 vCPUs (Intel Xeon).", "Together these used 7.7 vCPU-minutes."]}}